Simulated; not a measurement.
{"formula": "K4BrCl3", "space_group": "Cmmm", "property": "relaxed structure and formation energy", "method": {"name": "r²SCAN+rVV10", "program": "dft"}, "notes": ["A learned potential took the relaxation's first steps, and DFT finished it. No distortion of lower symmetry was looked for, except any that an order of spins or orbitals brings, so the crystal may be unstable against one.", "The hull is built from a list of measured and predicted phases of these elements, in the same method. Most of those were relaxed by a learned potential and then loosely by DFT, which in a few left the potential's cell as it was.", "A label such as K1 counts that element's sites, in the structure's order.", "The formation energy is relative to bcc K, solid Br₂ and Cl₂ molecules.", "Our list of phases has no other structure of this formula, so none was compared.", "The gap of a halide in r²SCAN+rVV10 is typically 25 to 35% too narrow, by our tests."], "structure": {"cell": {"a": 8.931, "b": 12.627, "c": 4.464}, "sites": [["K", "4g", 0.2417, 0, 0], ["K", "4j", 0, 0.2459, 0.5], ["Br", "2c", 0.5, 0, 0.5], ["Cl", "2d", 0, 0, 0.5], ["Cl", "4e", 0.25, 0.25, 0]], "relaxed_in": "r²SCAN+rVV10", "before_relaxation": {"source": "a calculated one from the Alexandria database", "space_group": "Cmmm", "cell": {"a": 9.186, "b": 12.914, "c": 4.537}, "sites": [["K", "4g", 0.2398, 0, 0], ["K", "4j", 0, 0.2456, 0.5], ["Br", "2c", 0.5, 0, 0.5], ["Cl", "2d", 0, 0, 0.5], ["Cl", "4e", 0.25, 0.25, 0]]}}, "values": {"formation_energy_eV_per_atom": -2.207, "energy_above_hull_meV_per_atom": 4, "cohesive_energy_eV_per_atom": 3.35, "band_gap_eV": 5.4, "gap_is_direct": true, "least_direct_gap_eV": 5.4, "density_g_per_cm3": 2.26, "volume_Å3_per_atom": 31.47, "magnetic_order": "none", "dimensions_of_bonding": 3, "is_polar": false, "nearest_neighbours_Å": {"K–Cl": 3.11, "K–Br": 3.21}, "neighbours": {"K1": "4 Cl (2 at 3.11 and 2 at 3.16 Å) and 2 Br at 3.21 Å [KCl₄Br₂ octahedron]", "K2": "5 Cl (1 at 3.11 and 4 at 3.16 Å) and 1 Br at 3.21 Å [KCl₅Br octahedron]", "Br": "6 K at 3.21 Å", "Cl1": "6 K at 3.11 Å", "Cl2": "6 K at 3.16 Å"}, "lowest_mixture_of_other_formulas": [{"formula": "KCl", "space_group": "Fm-3m", "share_of_atoms": 0.75, "formation_energy_eV_per_atom": -2.288, "structure_is_from": "the Materials Project"}, {"formula": "KBr", "space_group": "Fm-3m", "share_of_atoms": 0.25, "formation_energy_eV_per_atom": -1.979, "structure_is_from": "the Materials Project"}], "energy_above_that_mixture_meV_per_atom": 4}, "notes_on_the_results": {"notes": ["The relaxed crystal is itself among the listed phases, one from Alexandria.", "No moments survive from a start with parallel spins.", "The band gap is direct, at Γ."], "on_the_method": {"known_error": "On compounds with a large volume per atom in our tests, it missed measured formation enthalpies by 0.06 eV per atom and volumes by 1.7% on average. Its competing phases and elements may have used any of our builds. Put on one zero, their energies agreed within 0.13 meV per atom in nine of ten, but about one magnetic run in fifty ended in another state."}}, "run_times": {"relaxation_and_ground_state": ["The learned potential PET-MAD, first guess at the structure, which DFT may not use (8 atoms): 10 s on 4 vCPUs (Intel Xeon).", "r²SCAN+rVV10 single point, 2 runs (8 atoms): 10 s (32 k-points, spin-polarised) and 15 s (144 k-points) on 4 vCPUs (Intel Xeon).", "r²SCAN+rVV10 relaxation (8 atoms, 32 k-points, 5 steps): 12 s on 4 vCPUs (Intel Xeon).", "r²SCAN+rVV10 single point with band energies, 2 runs (8 atoms, 45 k-points): 7 s (bands at 4 k-points) and 11 s (bands at 63 k-points) on 4 vCPUs (Intel Xeon).", "Together these used 4.3 vCPU-minutes."]}}